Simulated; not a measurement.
{"formula": "Sr3Ga2Ge2", "space_group": "Immm", "property": "electric field gradients and quadrupole couplings", "method": {"name": "r²SCAN", "program": "dft", "known_error": "In our tests on 74 crystals, 83 quadrupole couplings of various elements lay typically 10% from the measured ones, and within 25% four times in five, though small ones can be far off."}, "notes": ["The gradients are for atoms at rest. Vzz is the tensor's principal value of largest size. A coupling is the size of eQVzz/h, for the isotope's tabulated quadrupole moment Q (Stone, IAEA, INDC(NDS)-0833, 2021). A site's number counts its element's sites in the structure's order."], "caution": "Some of these results are doubtful; see the notes after them.", "structure": {"cell": {"a": 4.211, "b": 4.803, "c": 19.002}, "sites": [["Sr", "2a", 0, 0, 0], ["Sr", "4j", 0.5, 0, 0.1825], ["Ga", "4i", 0, 0, 0.4359], ["Ge", "4j", 0.5, 0, 0.3605]], "relaxed_in": "r²SCAN", "starting_structure": "a calculated one, made by putting other elements into a structure from the Materials Project or the Crystallography Open Database and relaxing it with the learned potential PET-OMat"}, "values": {"sites": {"Sr1": {"Vzz_1e21_V_per_m2": -3.12, "asymmetry": 0.64, "isotope": "87Sr", "quadrupole_coupling_size_MHz": 23.0, "highest_NQR_line_MHz": 3.71}, "Sr2": {"Vzz_1e21_V_per_m2": -0.71, "asymmetry": 0.56, "isotope": "87Sr", "quadrupole_coupling_size_MHz": 5.2, "highest_NQR_line_MHz": 0.844}, "Ga": {"Vzz_1e21_V_per_m2": -2.73, "asymmetry": 0.16, "Vzz_axis": "along c (towards a neighbouring Ga)", "isotope": "69Ga", "quadrupole_coupling_size_MHz": 11.3, "highest_NQR_line_MHz": 5.67}, "Ge": {"Vzz_1e21_V_per_m2": -5.29, "asymmetry": 0.68, "isotope": "73Ge", "quadrupole_coupling_size_MHz": 25.1, "highest_NQR_line_MHz": 4.02}}}, "ground_state": {"method": "r²SCAN", "program": "dft", "energy_above_hull_meV_per_atom": 0, "magnetic_order": "none"}, "notes_on_the_results": {"notes": ["By Löwdin's projections, Ga's p orbital along the axis of Vzz holds 0.75 electrons, and the two across it 0.76 each on average. These counts move charge from anions to cations, so they compare only between sites with like neighbours, and to about 0.03 electron. In our tests an imbalance of under 0.2 electron followed the gradient poorly.", "At Sr1, Sr2 and Ge, a coarser mesh of k-points may change the gradient by up to a quarter, or by 0.04 × 10²¹ V/m² where it is small."]}, "run_times": {"this_property": ["r²SCAN single point with electric field gradients, 2 runs (7 atoms): 13 s (1,125 k-points) and 15 s (2,160 k-points) on 16 vCPUs (AMD EPYC).", "r²SCAN single point (7 atoms, 480 k-points): 26 s on 4 vCPUs (AMD EPYC).", "Together these used 9.2 vCPU-minutes."]}}